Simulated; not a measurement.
{"material": "amorphous SiO₂/largely crystalline HfO₂ with an oxide layer of 50% Ga and 50% Lu", "family": "dipole layers between amorphous silica and largely crystalline hafnia", "design": {"dopant": "Ga", "codopant": "Lu", "share": 50}, "added_cations_1e14_per_cm2": {"Ga": 3.63, "Lu": 3.63}, "method": "Learned potentials made this structure. NEP89 quenched the two films, and PET-MAD relaxed them, and then, with every mass set to 25 u, melted the middle of the stack at 5000 K, held it at 3200 K for 4.5 ps, cooled it to 1400 K in 9 ps and then to 100 K, and relaxed it. r²SCAN at 500 eV (PAW, Γ point, dipole correction) then relaxed it for up to 12 steps, towards 0.12 eV/Å. Atoms tagged 0 stayed where the potentials put them, and those tagged 2 moved as one body. The undoped stacks' and crystalline oxides' values were calculated beforehand in the DFT code, with the same PAW files. A threshold shift is the vacuum step of a blank, which is the same stack with a layer of HfO₂, less this stack's.", "check_against_measurements": "This method missed its check: for six elements, differences between mean shifts were 0.32 V off, where 0.25 was allowed and predicting no change gives 0.44. That supports a large change's direction, and not its size. The other quantities are unchecked. No measured shift was compared for Ga. No measured shift was compared for Lu.", "limits": "There is no silicon channel, gate metal or fixed charge, and the layer was put at the interface by hand. The potentials have no explicit long-range electrostatics. PET-MAD's energies favour large dipoles more than r²SCAN's do, so it probably exaggerates differences between layers. The slab's free faces can set its gap. The melt's height is fixed by an assumed volume for each oxide, which the added thickness mostly repeats.", "note": "This is one small glass. Its step scatters from glass to glass by 0.6 to 1.2 V, depending on the layer, so only the mean of many is a prediction. A state's shares are as the DFT code divides it among the atoms, and another division would give other shares.", "zero_of_the_shifts": "The blank only adds HfO₂ to HfO₂, which should shift nothing, yet its vacuum step lies 0.26 ± 0.05 V from that of the stack with no layer, for an unknown cause. So the zero of these shifts is unsure by about that much, and those from the blank were mostly more negative than the measured ones.", "threshold_shift_of_all_cells_V": {"mean": 0.022, "standard_error": 0.071, "cells": 127, "mean_from_the_stack_with_no_layer": 0.288}, "r2SCAN": {"vacuum_step_hafnia_less_silica_eV": -1.805, "slab_gap_eV": 4.224, "highest_filled_state_shares": {"Si": 0.02, "O": 0.86, "Hf": 0.0, "Lu": 0.11, "Ga": 0.01}, "lowest_empty_state_shares": {"Si": 0.0, "O": 0.4, "Hf": 0.6, "Lu": 0.0, "Ga": 0.0}, "threshold_shift_V": 0.432, "largest_force_left_eV_per_angstrom": 0.109, "dopants": {"Ga": {"effective_coordination_number": 4.39, "oxygen_bond_angstrom": 1.872, "share_of_its_oxygens_on_Si": 0.44, "share_of_its_oxygens_on_Hf": 0.5}, "Lu": {"effective_coordination_number": 5.47, "oxygen_bond_angstrom": 2.226, "share_of_its_oxygens_on_Si": 0.55, "share_of_its_oxygens_on_Hf": 0.45}}, "Si_O_Si_bridges": 41, "oxygens_on_one_Si": 14, "O_O_bonds": 0}, "structure_from_the_learned_potentials": {"cell_angstrom": [10.5, 10.5, 29.0], "elements": "Si Si Si O Si O Si O O O O Si Si Si Si O O Si O Si Si O O Si O Si O O Si O O Si O Si O Si Si O Si Si Si O O O O O O O O Si O O O O Si O O O O O O O O O O O O O O O O O O Hf Hf O O O O O O O O O Hf O O O O O O O O Hf O O O Hf O Hf O O Hf O Hf Hf Hf O O O Hf O O Hf Hf O O Hf O O Hf Hf O O O Hf Hf O O Hf Hf O Hf O O O O Hf Hf O O Hf O O Lu O O O O Lu Ga O Ga Ga O O O O Lu Lu O O O Ga", "tags": "10111100011101110101110110100110100001000111000001010100100100000101011121111211211122212221211122121122112222222211222211212111121121211212122111111111111111111111", "positions_angstrom": [[1.508, 5.686, 14.78], [4.583, 10.281, 6.365], [4.556, 6.166, 10.724], [9.158, 2.614, 11.967], [3.969, 6.955, 16.056], [8.527, 4.201, 10.259], [7.96, 3.932, 8.751], [3.571, 0.845, 5.608], [2.392, 4.998, 7.87], [0.452, 0.729, 11.322], [5.758, 6.887, 9.892], [9.011, 6.956, 12.357], [2.43, 1.911, 6.124], [1.533, 10.155, 10.715], [4.762, 3.012, 10.807], [2.76, 0.52, 9.969], [4.439, 0.126, 7.968], [1.873, 3.355, 12.435], [9.932, 1.533, 7.624], [9.682, 4.074, 11.402], [9.38, 1.013, 11.539], [4.411, 6.628, 12.226], [4.771, 2.489, 9.146], [1.202, 1.208, 14.692], [5.03, 4.596, 10.708], [3.667, 1.329, 8.77], [3.17, 6.365, 9.924], [2.744, 3.464, 5.696], [8.448, 7.494, 6.922], [1.671, 6.972, 17.884], [0.522, 10.26, 14.355], [3.612, 7.319, 6.652], [2.081, 4.605, 13.555], [7.721, 10.218, 6.184], [0.664, 5.128, 6.004], [2.115, 6.365, 8.701], [6.062, 6.389, 8.391], [1.652, 10.309, 17.656], [2.249, 4.91, 6.245], [8.604, 1.15, 8.477], [9.87, 1.815, 6.02], [3.299, 3.043, 11.718], [8.52, 0.409, 12.757], [7.607, 6.642, 13.155], [9.361, 3.34, 5.682], [0.924, 1.578, 5.555], [7.606, 2.42, 8.292], [9.434, 7.773, 8.2], [8.337, 8.736, 5.882], [10.225, 7.801, 9.593], [4.711, 6.505, 7.531], [5.842, 2.181, 11.615], [7.852, 10.403, 7.796], [7.285, 9.031, 16.263], [9.651, 4.77, 6.426], [9.295, 4.494, 7.999], [0.693, 6.499, 9.45], [6.132, 10.405, 5.839], [3.072, 6.178, 5.596], [9.18, 7.567, 10.835], [4.128, 8.732, 6.066], [7.008, 7.414, 7.616], [8.808, 6.131, 6.092], [6.715, 4.896, 8.38], [2.352, 7.602, 7.662], [9.69, 5.454, 12.24], [8.712, 0.802, 5.44], [0.635, 9.16, 9.732], [2.51, 1.845, 7.752], [8.776, 0.829, 10.037], [3.342, 8.402, 15.791], [0.791, 3.758, 11.288], [8.794, 1.715, 23.486], [3.208, 6.972, 19.413], [8.373, 0.164, 19.459], [9.973, 5.128, 19.848], [2.096, 8.7, 19.633], [8.763, 3.466, 21.532], [1.328, 2.191, 13.419], [1.78, 3.414, 17.839], [1.109, 8.701, 23.56], [4.671, 8.662, 19.785], [7.368, 5.19, 19.632], [2.963, 5.702, 15.618], [4.918, 5.204, 22.016], [8.797, 8.708, 23.496], [8.761, 10.455, 21.54], [0.384, 5.213, 15.84], [6.038, 3.457, 21.72], [3.548, 1.708, 23.498], [8.766, 6.966, 21.53], [4.616, 1.621, 19.863], [0.793, 6.96, 21.73], [3.212, 3.377, 19.366], [6.743, 0.377, 18.131], [9.778, 3.445, 17.781], [3.549, 8.699, 23.486], [7.507, 6.957, 23.112], [2.121, 1.582, 19.485], [10.174, 5.212, 22.017], [7.611, 5.178, 16.008], [7.209, 3.378, 17.8], [7.502, 3.461, 23.112], [3.514, 6.937, 21.538], [8.374, 7.023, 19.485], [3.246, 10.342, 19.44], [10.174, 8.707, 22.029], [3.508, 10.46, 21.541], [3.509, 3.448, 21.532], [3.547, 5.195, 23.492], [10.174, 1.709, 22.024], [1.107, 1.71, 23.554], [1.104, 5.21, 23.55], [7.505, 10.459, 23.12], [5.961, 5.151, 18.171], [2.179, 5.18, 19.555], [0.786, 3.459, 21.734], [2.258, 10.455, 23.129], [6.358, 8.705, 23.544], [0.787, 10.457, 21.746], [8.572, 3.511, 19.47], [8.604, 3.303, 16.028], [6.353, 5.208, 23.541], [9.581, 6.736, 17.922], [8.794, 5.216, 23.483], [0.676, 5.17, 18.071], [6.071, 8.992, 17.926], [4.313, 10.174, 17.673], [7.392, 1.91, 19.923], [2.257, 6.951, 23.123], [0.462, 8.591, 18.071], [4.722, 5.313, 19.81], [4.917, 1.709, 22.022], [9.861, 8.688, 19.786], [6.355, 1.714, 23.545], [9.954, 1.768, 19.826], [6.937, 6.999, 17.914], [4.925, 8.703, 22.019], [0.612, 1.694, 18.061], [6.033, 10.458, 21.735], [10.049, 8.609, 16.292], [2.258, 3.455, 23.121], [6.039, 6.954, 21.721], [7.73, 1.661, 15.402], [8.401, 7.229, 16.123], [8.585, 3.79, 14.106], [5.919, 4.011, 13.746], [4.726, 3.416, 18.012], [5.258, 6.552, 15.191], [9.017, 10.388, 15.578], [7.293, 5.138, 14.118], [9.666, 8.047, 13.348], [3.044, 10.082, 16.339], [5.978, 2.007, 18.596], [0.106, 1.775, 15.834], [7.385, 8.851, 19.503], [9.526, 0.253, 17.799], [1.963, 9.247, 11.987], [4.299, 5.296, 13.719], [7.27, 2.219, 13.202], [2.687, 0.991, 15.305], [1.495, 7.096, 14.066], [4.389, 6.764, 17.651], [0.902, 8.679, 13.367]]}, "structure_after_r2SCAN": {"cell_angstrom": [10.5, 10.5, 29.0], "elements": "Si Si Si O Si O Si O O O O Si Si Si Si O O Si O Si Si O O Si O Si O O Si O O Si O Si O Si Si O Si Si Si O O O O O O O O Si O O O O Si O O O O O O O O O O O O O O O O O O Hf Hf O O O O O O O O O Hf O O O O O O O O Hf O O O Hf O Hf O O Hf O Hf Hf Hf O O O Hf O O Hf Hf O O Hf O O Hf Hf O O O Hf Hf O O Hf Hf O Hf O O O O Hf Hf O O Hf O O Lu O O O O Lu Ga O Ga Ga O O O O Lu Lu O O O Ga", "tags": "10111100011101110101110110100110100001000111000001010100100100000101011121111211211122212221211122121122112222222211222211212111121121211212122111111111111111111111", "positions_angstrom": [[1.841, 5.726, 14.438], [4.583, 10.281, 6.365], [4.586, 6.238, 10.711], [9.389, 2.601, 11.87], [4.467, 6.867, 15.588], [8.519, 4.188, 10.263], [7.96, 3.932, 8.751], [3.571, 0.845, 5.608], [2.392, 4.998, 7.87], [0.564, 0.666, 11.194], [5.775, 6.941, 9.871], [9.176, 6.974, 12.236], [2.43, 1.911, 6.124], [1.617, 10.113, 10.55], [4.931, 3.04, 10.719], [2.844, 0.537, 9.96], [4.439, 0.126, 7.968], [1.992, 3.39, 12.122], [9.932, 1.533, 7.624], [9.799, 4.095, 11.271], [9.528, 0.984, 11.475], [4.444, 6.66, 12.219], [4.771, 2.489, 9.146], [1.699, 1.193, 14.316], [5.143, 4.659, 10.813], [3.667, 1.329, 8.77], [3.196, 6.318, 9.91], [2.744, 3.464, 5.696], [8.448, 7.494, 6.922], [2.322, 7.069, 17.446], [0.884, 10.329, 13.977], [3.612, 7.319, 6.652], [2.213, 4.64, 13.209], [7.721, 10.218, 6.184], [0.664, 5.128, 6.004], [2.115, 6.365, 8.701], [6.062, 6.389, 8.391], [2.38, 10.404, 17.19], [2.249, 4.91, 6.245], [8.604, 1.15, 8.477], [9.87, 1.815, 6.02], [3.467, 3.063, 11.561], [8.776, 0.394, 12.767], [7.754, 6.654, 12.912], [9.361, 3.34, 5.682], [0.924, 1.578, 5.555], [7.606, 2.42, 8.292], [9.434, 7.773, 8.2], [8.337, 8.736, 5.882], [10.304, 7.883, 9.521], [4.711, 6.505, 7.531], [6.057, 2.27, 11.511], [7.852, 10.403, 7.796], [7.944, 9.039, 15.794], [9.651, 4.77, 6.426], [9.295, 4.494, 7.999], [0.712, 6.537, 9.457], [6.132, 10.405, 5.839], [3.072, 6.178, 5.596], [9.348, 7.808, 10.843], [4.128, 8.732, 6.066], [7.008, 7.414, 7.616], [8.808, 6.131, 6.092], [6.715, 4.896, 8.38], [2.352, 7.602, 7.662], [9.94, 5.544, 11.972], [8.712, 0.802, 5.44], [0.727, 9.228, 9.481], [2.51, 1.845, 7.752], [8.804, 0.816, 10.032], [4.004, 8.368, 15.308], [0.9, 3.764, 10.992], [9.539, 1.821, 23.015], [3.904, 7.052, 18.949], [9.087, 0.275, 19.019], [10.692, 5.217, 19.423], [2.816, 8.812, 19.173], [9.508, 3.572, 21.06], [1.565, 2.195, 13.076], [2.474, 3.551, 17.402], [1.854, 8.807, 23.088], [5.39, 8.763, 19.275], [8.09, 5.292, 19.156], [3.333, 5.673, 15.208], [5.663, 5.309, 21.544], [9.542, 8.814, 23.024], [9.506, 10.561, 21.068], [0.68, 5.251, 15.458], [6.783, 3.563, 21.248], [4.293, 1.814, 23.027], [9.511, 7.072, 21.059], [5.348, 1.702, 19.382], [1.538, 7.066, 21.259], [3.942, 3.504, 18.89], [7.481, 0.483, 17.628], [10.469, 3.562, 17.38], [4.294, 8.805, 23.015], [8.252, 7.063, 22.641], [2.857, 1.686, 19.001], [10.919, 5.318, 21.546], [8.066, 5.36, 15.834], [7.914, 3.447, 17.382], [8.247, 3.567, 22.641], [4.259, 7.043, 21.067], [9.014, 7.166, 19.04], [3.96, 10.447, 18.944], [10.919, 8.812, 21.558], [4.253, 10.566, 21.07], [4.254, 3.554, 21.061], [4.292, 5.3, 23.021], [10.919, 1.815, 21.553], [1.852, 1.816, 23.083], [1.849, 5.315, 23.079], [8.25, 10.565, 22.649], [6.692, 5.254, 17.674], [2.871, 5.289, 19.143], [1.531, 3.565, 21.262], [3.003, 10.561, 22.658], [7.103, 8.81, 23.072], [1.532, 10.562, 21.275], [9.263, 3.605, 19.04], [9.229, 3.559, 15.649], [7.098, 5.314, 23.07], [10.233, 6.854, 17.508], [9.539, 5.322, 23.011], [1.336, 5.277, 17.716], [6.756, 9.109, 17.494], [5.001, 10.241, 17.135], [8.09, 2.001, 19.485], [3.002, 7.057, 22.651], [1.136, 8.723, 17.642], [5.417, 5.4, 19.359], [5.662, 1.814, 21.55], [10.559, 8.794, 19.36], [7.1, 1.82, 23.074], [10.674, 1.88, 19.386], [7.503, 7.159, 17.583], [5.67, 8.809, 21.548], [1.306, 1.804, 17.623], [6.778, 10.564, 21.264], [10.736, 8.742, 15.881], [3.003, 3.561, 22.649], [6.784, 7.059, 21.25], [8.389, 1.864, 15.157], [9.201, 7.318, 15.583], [8.776, 4.067, 13.789], [6.174, 3.873, 13.799], [5.436, 3.509, 17.533], [5.679, 6.286, 14.709], [9.466, 10.499, 15.173], [7.297, 5.315, 14.078], [9.887, 7.899, 13.396], [3.7, 10.068, 15.832], [6.695, 2.093, 18.116], [0.798, 1.87, 15.516], [8.078, 9.005, 19.076], [10.264, 0.302, 17.405], [2.065, 9.095, 11.705], [4.482, 4.944, 13.311], [7.523, 2.335, 13.122], [3.24, 0.885, 14.695], [1.84, 7.172, 13.855], [4.966, 6.687, 17.151], [1.124, 8.66, 13.187]]}, "run_times": ["melt and quench of 2 cells with the learned potential PET-MAD, 64 runs (164 atoms): 2,019 to 6,539 s each on 4 vCPUs (AMD EPYC, Intel Xeon).", "r²SCAN relaxation, 128 runs (164 atoms): 152 to 1,283 s each on 16 vCPUs (AMD EPYC, Intel Xeon).", "HSE06 single point, 3 runs (164 atoms): 629 to 732 s each on 16 vCPUs (AMD EPYC)."]}